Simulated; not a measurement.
{"material": "amorphous La₅₃Al₂₉Sr₁₈ oxynitride with 16% N", "nominal_atomic_percent": {"Al": 12.58, "La": 22.99, "N": 9.06, "O": 47.57, "Sr": 7.81}, "how_its_cells_were_made": "The learned potential PET-MAD-S 1.6 cooled 6 melts of about 100 atoms (starting temperature 3700 to 4400 K) at 82 to 96 K/ps, with its pressure corrected to DFT's, to 45% of their starting temperature, and then to 300 K in a few ps. VASP, in r²SCAN+rVV10 without spin, then relaxed each glass's atoms and volume at 0 K. Springs kept the hot anions from pairing. So fast a quench leaves more disorder than a real glass has, and the composition may really crystallise or unmix.", "cell": "Number 6 of 6. One cell's values scatter about the glass's.", "atoms_in_the_cell": {"Al": 13, "La": 24, "N": 9, "O": 50, "Sr": 8}, "structure": {"method": "A learned potential's quench, last relaxed in r²SCAN+rVV10 by our DFT code.", "cubic_cell_side_angstrom": 11.872, "positions_angstrom": {"Al": [[8.05, 10.53, 8.68], [6.16, 8.59, 1.64], [6.31, 9.38, 4.13], [9.8, 3.41, 8.02], [3.79, 9.75, 6.65], [11.84, 6.12, 8.51], [3.26, 5.08, 5.36], [1.64, 7.86, 5.89], [0.56, 10.23, 11.41], [3.46, 8.38, 0.08], [10.95, 9.04, 4.46], [7.31, 6.03, 0.36], [8.52, 8.79, 6.16]], "La": [[3.31, 2.25, 8.39], [2.04, 1.35, 11.81], [7.96, 2.94, 2.88], [11.43, 3.85, 10.74], [10.1, 7.24, 11.7], [11.49, 0.73, 8.75], [0.59, 3.23, 6.01], [7.67, 1.55, 9.0], [8.89, 10.38, 2.51], [8.65, 6.4, 8.36], [5.01, 2.88, 0.31], [9.44, 0.23, 5.59], [11.78, 0.53, 2.56], [0.66, 4.26, 2.4], [1.46, 11.56, 5.58], [8.25, 6.64, 3.36], [0.91, 8.34, 2.08], [6.06, 11.37, 11.74], [2.61, 5.45, 11.39], [6.69, 3.79, 6.07], [5.56, 7.25, 6.08], [5.74, 0.22, 6.02], [3.82, 10.82, 2.7], [4.62, 5.71, 2.61]], "N": [[7.84, 9.93, 4.92], [2.76, 4.02, 6.72], [9.91, 2.52, 9.66], [8.02, 6.26, 10.55], [5.97, 7.69, 3.33], [10.73, 4.92, 7.75], [5.05, 9.16, 0.33], [10.87, 10.79, 4.02], [2.01, 9.5, 6.5]], "O": [[9.32, 11.46, 9.48], [6.58, 10.53, 9.66], [10.75, 7.23, 9.43], [10.13, 8.12, 3.11], [7.75, 11.7, 7.34], [8.15, 11.01, 0.51], [7.62, 7.71, 1.1], [5.72, 2.15, 7.6], [2.16, 9.61, 0.09], [11.21, 11.32, 6.85], [6.89, 1.85, 11.2], [5.03, 5.16, 5.01], [4.09, 0.86, 1.44], [1.42, 1.36, 7.22], [9.38, 0.96, 2.59], [3.94, 11.39, 7.32], [5.64, 3.45, 2.47], [10.26, 8.59, 6.0], [3.83, 0.32, 4.49], [10.24, 2.15, 6.85], [0.56, 7.95, 4.48], [0.78, 10.56, 9.71], [11.67, 2.65, 0.89], [8.01, 7.09, 5.9], [11.33, 9.1, 0.35], [3.07, 6.83, 5.72], [3.97, 4.0, 10.11], [8.26, 5.1, 1.54], [7.18, 1.83, 4.89], [4.91, 9.67, 5.2], [1.62, 10.5, 2.85], [0.05, 5.94, 0.68], [8.2, 4.57, 4.42], [0.12, 11.8, 0.21], [3.73, 0.75, 10.4], [8.31, 8.94, 7.95], [8.07, 3.87, 7.99], [1.11, 1.93, 3.96], [1.16, 5.49, 9.61], [6.02, 6.1, 8.01], [11.44, 4.47, 4.28], [3.49, 7.49, 10.43], [4.51, 8.59, 7.77], [5.62, 5.45, 0.31], [2.69, 4.78, 3.71], [2.77, 3.57, 1.03], [2.93, 7.2, 1.35], [0.74, 7.02, 7.2], [6.32, 10.22, 2.54], [1.15, 2.35, 9.99]], "Sr": [[11.53, 9.23, 8.02], [10.62, 6.17, 5.55], [9.6, 0.88, 11.73], [6.27, 4.52, 9.69], [3.57, 2.41, 3.46], [3.14, 6.23, 8.24], [3.22, 10.39, 9.44], [5.92, 8.13, 9.81]]}}, "density": {"method": "The volume that VASP's r²SCAN+rVV10 gave after the learned potential's quench.", "known_error": "It was 4% from the measured density (root mean square) in 45 oxide glasses and dense films.", "g_per_cm3": 5.27}, "thermal_conductivity": {"method": "Calculated by the harmonic theory of Allen and Feldman, in r²SCAN+rVV10 without spin, by our plane-wave PAW DFT code. That relaxed the cell's atoms again at its volume, to 0.003 eV/Å, and found its force constants by perturbation theory, at 500 eV and Γ. They were interpolated to 4×4×4 wavevectors, with the long-ranged forces of the Born charges. A mode's diffusivity sums its couplings to the others by the heat flux, and we gave that sum's delta function a Gaussian's standard deviation of 0.87 meV, which is four spacings of the lower half of the modes. The modes have Bose–Einstein statistics, and the structure is frozen at every temperature. Anharmonicity, the long free paths of sound waves, any electrons' heat and a film's interfaces are left out.", "known_error": "It usually reads low, and it failed its check on films. For about 55 bulk oxide glasses at room temperature, it gave a median 0.8 of the measured value, and 0.65 to 1.1 for eight in ten. About a quarter of those were measured as diffusivities, which we multiplied by our own heat capacities. For 19 oxide and nitride films the median was 0.8 too, but that range was 0.5 to 1.6, and it predicted the changes between one laboratory's films no better than assuming none. In–Zn and In–Ga–Zn oxides read 0.45 to 0.75, and no oxide of Hf or Zr could be checked. Other temperatures are nearly unchecked, and the cold values can be much lower still, as Si₃N₄'s was at 100 K.", "at_300_k_w_per_m_k": 0.699, "along_x_y_and_z_at_300_k_w_per_m_k": [0.681, 0.692, 0.724], "by_temperature_w_per_m_k": {"100 K": 0.388, "150 K": 0.517, "200 K": 0.603, "250 K": 0.66, "300 K": 0.699, "400 K": 0.745, "500 K": 0.77, "600 K": 0.785}}, "dielectric_response": {"method": "Perturbation theory in r²SCAN+rVV10 by our DFT code, on a shifted 2×2×2 mesh, with the ions' part from the harmonic modes at Γ. One soft mode can dominate that part in a cell.", "known_error": "These weren't themselves checked against measurements. In 356 oxide cells both constants were a median 2% above those of a method in VASP, whose static constant erred by about 25% against measured oxides. That one was 1.6 to 1.8 times too high for five of nine films with much La or Zr, and only 0.4 to 0.6 of the four highest measured constants, those of Nb₂O₅, SrTa₂O₆, LaLuO₃ and a bismuth borate.", "electronic_dielectric_constant": 4.07, "static_dielectric_constant": 21.3, "mean_born_charges_e": {"Al": 2.48, "La": 3.93, "N": -2.75, "O": -2.43, "Sr": 2.5}}, "run_times": ["r²SCAN+rVV10 relaxation, perturbation theory with a field and Allen–Feldman sums in our DFT code (104 atoms): 670 s on 16 vCPUs (AMD EPYC)."]}